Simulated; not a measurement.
{"material": "amorphous Al₀.₆Ti₀.₄O₁.₇ on GaSb", "family": "amorphous insulators on silicon, germanium and other cubic channels", "design": {"channel": "GaSb", "host": "Al", "guest": "Ti", "share": 0.4, "nitrogen": 0}, "what": "one periodic stack of amorphous Al₀.₆Ti₀.₄O₁.₇ and GaSb(001), with two interfaces", "formula": "Al38Ga48Ti25O119Sb40", "method": "A stack is periodic, with two abrupt interfaces on GaSb(001), and has no native oxide, interlayer, hydrogen or fixed charge. Both of the channel's faces end in Ga. The insulator has just enough extra anions to take the electrons of the faces' cut bonds. The insulator was melted and quenched between the faces by the learned potential PET-MAD, with every mass set to 25 u, under restraints that keep the channel whole, its back bonds free of anions, the anions apart and the film unpolarised. Then r²SCAN relaxed it for up to about eight steps at one k-point, with the channel's inner planes held, and lined up the two sides by the potentials at their atoms. The insulator's edges are medians over 6 cells of the glass alone, which PET-MAD quenched and r²SCAN relaxed. They are from PBE0 with 1/ε∞ of exact exchange, in one snapshot of PET-MAD's zero-point and 300 K vibrations. The channel's edges are HSE06's at r²SCAN's lattice, with the valence edge raised as spin–orbit coupling raises r²SCAN's. The code is our DFT code, but for the channel's lattice and spin–orbit shift and the glass's ε∞, which are VASP's.", "check_against_measurements": {"summary": "This method failed its check, against internal photoemission from one group on 12 channels and photoemission from seven groups on silicon. Between channels, a change in the insulator's conduction edge over the channel's valence edge was 0.68 eV off (root mean square), where 0.5 was allowed and predicting no change gives 0.70. A change of insulator was 0.69 eV off for electrons, against 0.64, and 0.87 for holes, against 0.92. Without silica, both were about twice as far off as predicting no change. Against internal photoemission, the conduction edges of insulators other than silica lay 0.5 eV too low on silicon, on average, and 0.5 eV too high on germanium. Barriers for holes were 0.7 eV too high on average, and Al₂O₃'s and HfO₂'s on silicon 0.9 to 2.3 eV too high. Nine of the alloy channels weren't compared, SiGe among them. The channel's gap, which the barrier for electrons subtracts, is unchecked, as are the density, the permittivity and the bonds.", "properties": {}}, "caveats": ["The potential feels no long-range field, and it sets where the ions near the interface end up, and so the interface's dipole. Melting eight pairs again in r²SCAN moved their mean barriers by up to 0.7 eV, and the standard errors leave that out.", "A stack has a gap if r²SCAN gives it over 0.3 eV at its one k-point. The others are averaged in, and the mean is unsound if they are the majority.", "By our own rule, a cell is partly crystallised if its cations' strongest Bragg peak is over half a perfect crystal's. Glassy ones have 0.15 to 0.4 of it, and some lie between.", "The hybrid's gaps of these glasses can miss those of real films by about 2 eV either way. Silica's is 9.9 eV against a measured 8.9 (Afanas'ev and Stesmans, 2000)."], "against_photoemission": "This very pair wasn't compared. In the check's Al₂O₃ on GaSb, the insulator's conduction edge over the channel's valence edge is within 0.1 eV of one group's measured value, and the barrier for holes is 1.14 eV above what follows from that group's gap of the insulator. This design may miss by another amount.", "this_stack": {"electron_barrier_ev": 1.673, "hole_barrier_ev": 3.666, "r2scan_gap_at_one_k_point_ev": 1.098}, "mean_of_all_stacks": {"electron_barrier_ev": 1.525, "hole_barrier_ev": 3.812, "percent_with_a_gap": 100.0}, "partly_crystallised": false, "strongest_bragg_peak_of_the_cations": 0.174, "mean_atom_of_the_channel_faces": {"bonds_to_insulator_anions": 2.188, "bonds_to_insulator_cations": 0.375, "bonds_along_the_face": 0.0, "share_with_under_four_bonds": 0.0}, "largest_force_left_ev_angstrom": 0.065, "quench_ps": 14.1, "structure_from_learned_potential": {"lattice_angstrom": [[12.272, 0.0, 0.0], [0.0, 12.272, 0.0], [0.0, 0.0, 32.683]], "sites_fractional": [["Ga", 0.0063, 0.0067, 0.4655], ["Ga", 0.1917, 0.2264, 0.4925], ["Ga", 0.9976, 0.4849, 0.4834], ["Ga", 0.282, 0.7665, 0.4661], ["Ga", 0.4618, 0.9981, 0.4634], ["Ga", 0.7791, 0.2997, 0.4668], ["Ga", 0.5238, 0.5517, 0.4686], ["Ga", 0.7323, 0.7441, 0.466], ["Sb", 0.1313, 0.3717, 0.4333], ["Sb", 0.3501, 0.1394, 0.4221], ["Sb", 0.1277, 0.8715, 0.423], ["Sb", 0.3846, 0.6356, 0.4166], ["Sb", 0.6228, 0.3918, 0.4241], ["Sb", 0.8719, 0.1336, 0.4231], ["Sb", 0.6202, 0.8858, 0.4217], ["Sb", 0.8818, 0.6219, 0.4289], ["Ga", 0.0049, 0.2545, 0.378], ["Ga", 0.2517, 0.0011, 0.375], ["Ga", 0.9992, 0.7472, 0.3774], ["Ga", 0.2514, 0.498, 0.3781], ["Ga", 0.4965, 0.2465, 0.3779], ["Ga", 0.7503, 0.0044, 0.3756], ["Ga", 0.5085, 0.7596, 0.3725], ["Ga", 0.7544, 0.505, 0.3766], ["Sb", 0.125, 0.125, 0.3286], ["Sb", 0.375, 0.375, 0.3286], ["Sb", 0.125, 0.625, 0.3286], ["Sb", 0.375, 0.875, 0.3286], ["Sb", 0.625, 0.125, 0.3286], ["Sb", 0.875, 0.375, 0.3286], ["Sb", 0.625, 0.625, 0.3286], ["Sb", 0.875, 0.875, 0.3286], ["Ga", 0.0, 0.0, 0.2816], ["Ga", 0.25, 0.25, 0.2816], ["Ga", 0.0, 0.5, 0.2816], ["Ga", 0.25, 0.75, 0.2816], ["Ga", 0.5, 0.0, 0.2816], ["Ga", 0.75, 0.25, 0.2816], ["Ga", 0.5, 0.5, 0.2816], ["Ga", 0.75, 0.75, 0.2816], ["Sb", 0.125, 0.375, 0.2347], ["Sb", 0.375, 0.125, 0.2347], ["Sb", 0.125, 0.875, 0.2347], ["Sb", 0.375, 0.625, 0.2347], ["Sb", 0.625, 0.375, 0.2347], ["Sb", 0.875, 0.125, 0.2347], ["Sb", 0.625, 0.875, 0.2347], ["Sb", 0.875, 0.625, 0.2347], ["Ga", 0.0, 0.25, 0.1877], ["Ga", 0.25, 0.0, 0.1877], ["Ga", 0.0, 0.75, 0.1877], ["Ga", 0.25, 0.5, 0.1877], ["Ga", 0.5, 0.25, 0.1877], ["Ga", 0.75, 0.0, 0.1877], ["Ga", 0.5, 0.75, 0.1877], ["Ga", 0.75, 0.5, 0.1877], ["Sb", 0.125, 0.125, 0.1408], ["Sb", 0.375, 0.375, 0.1408], ["Sb", 0.125, 0.625, 0.1408], ["Sb", 0.375, 0.875, 0.1408], ["Sb", 0.625, 0.125, 0.1408], ["Sb", 0.875, 0.375, 0.1408], ["Sb", 0.625, 0.625, 0.1408], ["Sb", 0.875, 0.875, 0.1408], ["Ga", 0.9954, 0.0021, 0.0931], ["Ga", 0.247, 0.2541, 0.0949], ["Ga", 0.9936, 0.5057, 0.091], ["Ga", 0.2461, 0.7501, 0.0947], ["Ga", 0.498, 0.0041, 0.0919], ["Ga", 0.7467, 0.2521, 0.0913], ["Ga", 0.4979, 0.5012, 0.0932], ["Ga", 0.7493, 0.7503, 0.095], ["Sb", 0.1376, 0.3865, 0.0465], ["Sb", 0.3707, 0.135, 0.0467], ["Sb", 0.1162, 0.8679, 0.0488], ["Sb", 0.3656, 0.6226, 0.0474], ["Sb", 0.6202, 0.3812, 0.0441], ["Sb", 0.8704, 0.1233, 0.0431], ["Sb", 0.6296, 0.8762, 0.0461], ["Sb", 0.8687, 0.6393, 0.0451], ["Ga", 0.0373, 0.2291, 0.0081], ["Ga", 0.2244, 0.0154, 0.0079], ["Ga", 0.9875, 0.7761, 0.9909], ["Ga", 0.2876, 0.484, 0.9893], ["Ga", 0.4694, 0.2837, 0.9977], ["Ga", 0.7692, 0.9719, 0.9938], ["Ga", 0.5078, 0.7365, 0.0052], ["Ga", 0.7166, 0.5379, 0.9993], ["O", 0.4485, 0.0596, 0.8993], ["Ti", 0.4025, 0.8698, 0.5458], ["O", 0.2757, 0.5196, 0.8709], ["O", 0.5378, 0.0854, 0.5861], ["O", 0.5368, 0.8111, 0.7247], ["O", 0.2589, 0.9704, 0.659], ["Ti", 0.5115, 0.6331, 0.9319], ["O", 0.3537, 0.0106, 0.5515], ["O", 0.1073, 0.3176, 0.8746], ["O", 0.7963, 0.5462, 0.6627], ["Ti", 0.5671, 0.723, 0.8391], ["O", 0.9356, 0.3716, 0.6754], ["O", 0.3474, 0.3084, 0.8923], ["Al", 0.0304, 0.1055, 0.5423], ["Al", 0.5338, 0.5155, 0.7665], ["Ti", 0.2735, 0.836, 0.6414], ["O", 0.1167, 0.687, 0.8825], ["O", 0.0803, 0.8688, 0.9501], ["Al", 0.2139, 0.8472, 0.934], ["Ti", 0.7675, 0.6981, 0.6821], ["O", 0.9816, 0.6552, 0.9586], ["O", 0.0731, 0.4938, 0.8253], ["Al", 0.0519, 0.043, 0.7411], ["Al", 0.9893, 0.735, 0.8645], ["O", 0.3238, 0.8259, 0.5901], ["Al", 0.3127, 0.0695, 0.7811], ["Ti", 0.3076, 0.532, 0.6316], ["O", 0.6002, 0.6876, 0.8906], ["Al", 0.9946, 0.5092, 0.5857], ["Al", 0.0709, 0.359, 0.6572], ["O", 0.9052, 0.1797, 0.5571], ["Ti", 0.8926, 0.5768, 0.9244], ["O", 0.2266, 0.5724, 0.6748], ["Ti", 0.6895, 0.2972, 0.7341], ["Al", 0.455, 0.9127, 0.7034], ["Al", 0.0231, 0.3579, 0.8314], ["O", 0.507, 0.2274, 0.8302], ["Ti", 0.4087, 0.1458, 0.5503], ["O", 0.8985, 0.0834, 0.6297], ["O", 0.3335, 0.2113, 0.5103], ["O", 0.8794, 0.8854, 0.9696], ["O", 0.7338, 0.252, 0.5962], ["Al", 0.8324, 0.9135, 0.54], ["Al", 0.2453, 0.067, 0.6997], ["O", 0.1726, 0.4743, 0.9448], ["O", 0.9791, 0.9052, 0.6522], ["O", 0.2356, 0.5383, 0.771], ["O", 0.038, 0.9003, 0.7338], ["Al", 0.9792, 0.5783, 0.7961], ["Al", 0.9643, 0.9227, 0.9277], ["O", 0.7619, 0.835, 0.6636], ["O", 0.7714, 0.5235, 0.9488], ["O", 0.9286, 0.7099, 0.6854], ["Al", 0.5796, 0.0872, 0.6379], ["Al", 0.2216, 0.4853, 0.8212], ["Ti", 0.4687, 0.0809, 0.8429], ["O", 0.6488, 0.4287, 0.7576], ["O", 0.045, 0.9492, 0.8068], ["O", 0.3087, 0.1433, 0.8322], ["Ti", 0.8989, 0.2146, 0.7885], ["O", 0.8958, 0.3786, 0.4997], ["O", 0.3865, 0.9731, 0.8135], ["O", 0.3638, 0.5635, 0.9406], ["O", 0.1008, 0.2326, 0.6327], ["Al", 0.6044, 0.0163, 0.5466], ["O", 0.6922, 0.0215, 0.95], ["O", 0.7234, 0.3243, 0.6818], ["O", 0.7127, 0.0378, 0.6306], ["O", 0.2838, 0.9608, 0.9588], ["Al", 0.5473, 0.4678, 0.8438], ["Al", 0.0734, 0.3842, 0.923], ["O", 0.3881, 0.1887, 0.7639], ["O", 0.5742, 0.2126, 0.727], ["Al", 0.5981, 0.3054, 0.602], ["O", 0.339, 0.1755, 0.6851], ["O", 0.2757, 0.3911, 0.5533], ["O", 0.0996, 0.0799, 0.6899], ["Ti", 0.569, 0.5761, 0.6174], ["O", 0.7345, 0.2238, 0.7932], ["Ti", 0.7804, 0.4222, 0.8014], ["O", 0.1208, 0.7141, 0.733], ["O", 0.9867, 0.0555, 0.9097], ["Al", 0.418, 0.4068, 0.5482], ["O", 0.8732, 0.8695, 0.5889], ["Al", 0.6034, 0.7387, 0.5378], ["O", 0.3731, 0.878, 0.4873], ["Al", 0.8343, 0.9387, 0.6389], ["O", 0.4535, 0.7183, 0.5374], ["O", 0.7459, 0.0278, 0.5512], ["Al", 0.6527, 0.2434, 0.8382], ["Ti", 0.8357, 0.3111, 0.5498], ["O", 0.5424, 0.1999, 0.961], ["Al", 0.3107, 0.0264, 0.9118], ["O", 0.1158, 0.2423, 0.5452], ["O", 0.008, 0.5313, 0.7465], ["O", 0.4654, 0.7608, 0.9513], ["O", 0.2103, 0.1296, 0.9065], ["O", 0.514, 0.0298, 0.68], ["Al", 0.3239, 0.8567, 0.8372], ["O", 0.0066, 0.7165, 0.8097], ["O", 0.5009, 0.4868, 0.8927], ["O", 0.8805, 0.3502, 0.8327], ["O", 0.6136, 0.6598, 0.6638], ["O", 0.1332, 0.7746, 0.6441], ["Al", 0.7931, 0.1187, 0.5936], ["O", 0.0831, 0.7776, 0.5581], ["O", 0.5235, 0.2306, 0.6407], ["O", 0.3163, 0.2011, 0.5955], ["Al", 0.3644, 0.6097, 0.5437], ["O", 0.2387, 0.7164, 0.9484], ["O", 0.5976, 0.0297, 0.8327], ["Ti", 0.5981, 0.1105, 0.9253], ["O", 0.9681, 0.4612, 0.907], ["Ti", 0.2441, 0.248, 0.8647], ["Ti", 0.0371, 0.796, 0.691], ["Al", 0.3768, 0.2503, 0.6416], ["Ti", 0.0462, 0.0848, 0.6356], ["O", 0.701, 0.9569, 0.7541], ["O", 0.5021, 0.2992, 0.5611], ["O", 0.3724, 0.0071, 0.7317], ["Al", 0.3974, 0.2932, 0.8009], ["O", 0.6336, 0.656, 0.5797], ["O", 0.6211, 0.6568, 0.4904], ["O", 0.4237, 0.5036, 0.5076], ["O", 0.3774, 0.3744, 0.9682], ["O", 0.2694, 0.9029, 0.8857], ["Al", 0.6615, 0.8227, 0.7504], ["O", 0.9743, 0.1578, 0.8329], ["Al", 0.7019, 0.9609, 0.8064], ["O", 0.6513, 0.8179, 0.8082], ["O", 0.5588, 0.88, 0.5497], ["Ti", 0.8009, 0.414, 0.6474], ["O", 0.8788, 0.658, 0.8792], ["O", 0.4286, 0.6056, 0.6491], ["Al", 0.3735, 0.4408, 0.9107], ["O", 0.8463, 0.3499, 0.7519], ["O", 0.2509, 0.6722, 0.5098], ["O", 0.5259, 0.0728, 0.5069], ["O", 0.7359, 0.7102, 0.7345], ["O", 0.4734, 0.5926, 0.7314], ["Ti", 0.2047, 0.6081, 0.9143], ["O", 0.9459, 0.9812, 0.5173], ["O", 0.6646, 0.3889, 0.8409], ["O", 0.0279, 0.3104, 0.7788], ["O", 0.1, 0.103, 0.4927], ["Al", 0.0852, 0.1356, 0.9336], ["O", 0.721, 0.2804, 0.5183], ["O", 0.2257, 0.8186, 0.8019], ["Ti", 0.9575, 0.011, 0.8458], ["O", 0.2499, 0.6052, 0.5819], ["O", 0.9728, 0.6413, 0.6041], ["O", 0.8771, 0.4237, 0.5888], ["O", 0.5862, 0.6108, 0.9818], ["O", 0.4291, 0.7644, 0.8431], ["O", 0.6661, 0.1856, 0.8866], ["O", 0.6364, 0.4387, 0.6172], ["O", 0.0407, 0.2666, 0.9506], ["O", 0.1183, 0.403, 0.7055], ["O", 0.2649, 0.3444, 0.8171], ["O", 0.3884, 0.8023, 0.6771], ["O", 0.3153, 0.3802, 0.6374], ["O", 0.0486, 0.5447, 0.5348], ["O", 0.8217, 0.9951, 0.831], ["O", 0.4615, 0.4235, 0.8008], ["Al", 0.1472, 0.6536, 0.5468], ["Al", 0.9839, 0.3902, 0.7324], ["Ti", 0.1576, 0.5555, 0.726], ["O", 0.7485, 0.8098, 0.5177], ["O", 0.0868, 0.0427, 0.586], ["Ti", 0.1965, 0.3063, 0.5857], ["Ti", 0.0949, 0.8175, 0.7802], ["O", 0.1905, 0.0687, 0.7544], ["O", 0.5749, 0.587, 0.8134], ["O", 0.9599, 0.8695, 0.8783], ["O", 0.0997, 0.4314, 0.6104], ["Al", 0.4553, 0.1368, 0.7174], ["O", 0.4397, 0.5196, 0.5826], ["Al", 0.4883, 0.6867, 0.6929], ["O", 0.9345, 0.1177, 0.7505], ["O", 0.8405, 0.5503, 0.8018], ["O", 0.1136, 0.1037, 0.9861], ["Ti", 0.0036, 0.7836, 0.6034]]}, "structure_after_r2scan": {"lattice_angstrom": [[12.272, 0.0, 0.0], [0.0, 12.272, 0.0], [0.0, 0.0, 32.683]], "sites_fractional": [["Ga", 0.0089, 0.0025, 0.4653], ["Ga", 0.1969, 0.219, 0.4902], ["Ga", 0.997, 0.4817, 0.4827], ["Ga", 0.2846, 0.7625, 0.4657], ["Ga", 0.465, 0.9938, 0.4636], ["Ga", 0.7801, 0.2914, 0.4669], ["Ga", 0.5267, 0.5468, 0.4679], ["Ga", 0.7337, 0.7397, 0.4656], ["Sb", 0.1313, 0.3707, 0.4338], ["Sb", 0.3511, 0.1339, 0.4221], ["Sb", 0.1291, 0.8672, 0.4234], ["Sb", 0.3872, 0.6324, 0.4164], ["Sb", 0.6251, 0.3874, 0.4248], ["Sb", 0.8751, 0.1308, 0.4233], ["Sb", 0.6218, 0.8833, 0.422], ["Sb", 0.8825, 0.6191, 0.4291], ["Ga", 0.0059, 0.2553, 0.3781], ["Ga", 0.2499, 0.9985, 0.3746], ["Ga", 0.999, 0.7459, 0.3771], ["Ga", 0.2504, 0.4969, 0.3782], ["Ga", 0.4957, 0.2453, 0.3778], ["Ga", 0.7505, 0.0044, 0.3756], ["Ga", 0.5082, 0.7591, 0.3722], ["Ga", 0.7535, 0.5031, 0.3766], ["Sb", 0.125, 0.125, 0.3286], ["Sb", 0.375, 0.375, 0.3286], ["Sb", 0.125, 0.625, 0.3286], ["Sb", 0.375, 0.875, 0.3286], ["Sb", 0.625, 0.125, 0.3286], ["Sb", 0.875, 0.375, 0.3286], ["Sb", 0.625, 0.625, 0.3286], ["Sb", 0.875, 0.875, 0.3286], ["Ga", 0.0, 0.0, 0.2816], ["Ga", 0.25, 0.25, 0.2816], ["Ga", 0.0, 0.5, 0.2816], ["Ga", 0.25, 0.75, 0.2816], ["Ga", 0.5, 0.0, 0.2816], ["Ga", 0.75, 0.25, 0.2816], ["Ga", 0.5, 0.5, 0.2816], ["Ga", 0.75, 0.75, 0.2816], ["Sb", 0.125, 0.375, 0.2347], ["Sb", 0.375, 0.125, 0.2347], ["Sb", 0.125, 0.875, 0.2347], ["Sb", 0.375, 0.625, 0.2347], ["Sb", 0.625, 0.375, 0.2347], ["Sb", 0.875, 0.125, 0.2347], ["Sb", 0.625, 0.875, 0.2347], ["Sb", 0.875, 0.625, 0.2347], ["Ga", 0.0, 0.25, 0.1877], ["Ga", 0.25, 0.0, 0.1877], ["Ga", 0.0, 0.75, 0.1877], ["Ga", 0.25, 0.5, 0.1877], ["Ga", 0.5, 0.25, 0.1877], ["Ga", 0.75, 0.0, 0.1877], ["Ga", 0.5, 0.75, 0.1877], ["Ga", 0.75, 0.5, 0.1877], ["Sb", 0.125, 0.125, 0.1408], ["Sb", 0.375, 0.375, 0.1408], ["Sb", 0.125, 0.625, 0.1408], ["Sb", 0.375, 0.875, 0.1408], ["Sb", 0.625, 0.125, 0.1408], ["Sb", 0.875, 0.375, 0.1408], ["Sb", 0.625, 0.625, 0.1408], ["Sb", 0.875, 0.875, 0.1408], ["Ga", 0.9964, 0.001, 0.0931], ["Ga", 0.2494, 0.2523, 0.0947], ["Ga", 0.9953, 0.5047, 0.091], ["Ga", 0.2481, 0.7471, 0.0943], ["Ga", 0.5009, 0.0025, 0.0918], ["Ga", 0.7481, 0.2504, 0.091], ["Ga", 0.4991, 0.5004, 0.0931], ["Ga", 0.7493, 0.7499, 0.0948], ["Sb", 0.1383, 0.3831, 0.0453], ["Sb", 0.374, 0.133, 0.0461], ["Sb", 0.1178, 0.8659, 0.0485], ["Sb", 0.3668, 0.6198, 0.0459], ["Sb", 0.6228, 0.3806, 0.0438], ["Sb", 0.8729, 0.1206, 0.0419], ["Sb", 0.6323, 0.8751, 0.0445], ["Sb", 0.8714, 0.6389, 0.0448], ["Ga", 0.042, 0.2215, 0.0075], ["Ga", 0.231, 0.0094, 0.0082], ["Ga", 0.992, 0.7744, 0.9899], ["Ga", 0.2889, 0.4768, 0.9893], ["Ga", 0.4744, 0.2799, 0.9979], ["Ga", 0.777, 0.9675, 0.9928], ["Ga", 0.5093, 0.7345, 0.0047], ["Ga", 0.7198, 0.5368, 0.9995], ["O", 0.4604, 0.0489, 0.8989], ["Ti", 0.406, 0.863, 0.5454], ["O", 0.285, 0.5076, 0.8699], ["O", 0.5459, 0.0798, 0.586], ["O", 0.5445, 0.8036, 0.7247], ["O", 0.2617, 0.96, 0.6599], ["Ti", 0.5175, 0.6289, 0.9316], ["O", 0.3614, 0.0044, 0.5523], ["O", 0.1175, 0.305, 0.875], ["O", 0.8008, 0.5369, 0.6615], ["Ti", 0.5774, 0.7142, 0.8389], ["O", 0.9408, 0.3627, 0.6742], ["O", 0.3596, 0.2998, 0.8921], ["Al", 0.0373, 0.0991, 0.5424], ["Al", 0.5418, 0.5068, 0.7665], ["Ti", 0.2786, 0.8264, 0.6415], ["O", 0.1259, 0.6758, 0.8809], ["O", 0.0882, 0.8622, 0.948], ["Al", 0.2232, 0.8387, 0.9346], ["Ti", 0.7727, 0.688, 0.6821], ["O", 0.9858, 0.6533, 0.9576], ["O", 0.0798, 0.4695, 0.8248], ["Al", 0.0584, 0.0251, 0.7456], ["Al", 0.9998, 0.7271, 0.8632], ["O", 0.3277, 0.819, 0.5903], ["Al", 0.3212, 0.059, 0.7811], ["Ti", 0.3142, 0.5239, 0.6307], ["O", 0.6099, 0.682, 0.8902], ["Al", 0.9996, 0.5021, 0.5849], ["Al", 0.0757, 0.3508, 0.6557], ["O", 0.9116, 0.1725, 0.5575], ["Ti", 0.8981, 0.5729, 0.9241], ["O", 0.2333, 0.5632, 0.6744], ["Ti", 0.6935, 0.2877, 0.7325], ["Al", 0.4614, 0.9035, 0.703], ["Al", 0.0334, 0.3269, 0.8293], ["O", 0.5142, 0.2171, 0.83], ["Ti", 0.4162, 0.1396, 0.5495], ["O", 0.9058, 0.0726, 0.6296], ["O", 0.3366, 0.2051, 0.5112], ["O", 0.8877, 0.885, 0.967], ["O", 0.7403, 0.2445, 0.5969], ["Al", 0.837, 0.9071, 0.5394], ["Al", 0.2473, 0.0585, 0.7001], ["O", 0.1797, 0.4673, 0.9433], ["O", 0.9833, 0.8891, 0.6516], ["O", 0.2414, 0.5237, 0.7711], ["O", 0.0497, 0.8842, 0.7321], ["Al", 0.9899, 0.5598, 0.797], ["Al", 0.9745, 0.9176, 0.9247], ["O", 0.769, 0.8242, 0.6634], ["O", 0.7744, 0.5268, 0.9487], ["O", 0.9336, 0.6951, 0.6874], ["Al", 0.5862, 0.08, 0.6377], ["Al", 0.2277, 0.4695, 0.8213], ["Ti", 0.4789, 0.0695, 0.8422], ["O", 0.6557, 0.4189, 0.7567], ["O", 0.0517, 0.9489, 0.8012], ["O", 0.318, 0.1312, 0.8328], ["Ti", 0.902, 0.2021, 0.7853], ["O", 0.8985, 0.3721, 0.4997], ["O", 0.3949, 0.9618, 0.8135], ["O", 0.3718, 0.5582, 0.9393], ["O", 0.1075, 0.2238, 0.6327], ["Al", 0.6098, 0.0107, 0.5461], ["O", 0.695, 0.0143, 0.9498], ["O", 0.7278, 0.3165, 0.6806], ["O", 0.7194, 0.0295, 0.6309], ["O", 0.293, 0.9517, 0.9596], ["Al", 0.5564, 0.4589, 0.8438], ["Al", 0.0791, 0.3767, 0.9219], ["O", 0.3959, 0.1784, 0.7641], ["O", 0.5789, 0.2023, 0.7258], ["Al", 0.6039, 0.2972, 0.6016], ["O", 0.3429, 0.1658, 0.6849], ["O", 0.2817, 0.3861, 0.5534], ["O", 0.1016, 0.0684, 0.6912], ["Ti", 0.5738, 0.5687, 0.6169], ["O", 0.7385, 0.2145, 0.7918], ["Ti", 0.7883, 0.4092, 0.8007], ["O", 0.1312, 0.7009, 0.7328], ["O", 0.0001, 0.0506, 0.9067], ["Al", 0.4239, 0.4003, 0.5478], ["O", 0.8774, 0.8623, 0.5883], ["Al", 0.6071, 0.7334, 0.5374], ["O", 0.3755, 0.8742, 0.4877], ["Al", 0.8398, 0.9291, 0.6385], ["O", 0.4575, 0.7122, 0.5376], ["O", 0.7512, 0.0215, 0.5511], ["Al", 0.6593, 0.2329, 0.8374], ["Ti", 0.8418, 0.3039, 0.5489], ["O", 0.5482, 0.1977, 0.9606], ["Al", 0.3232, 0.0156, 0.9125], ["O", 0.1219, 0.2357, 0.5445], ["O", 0.016, 0.5183, 0.7463], ["O", 0.4702, 0.7568, 0.9498], ["O", 0.2237, 0.12, 0.9078], ["O", 0.519, 0.0207, 0.6791], ["Al", 0.333, 0.8455, 0.8373], ["O", 0.0177, 0.7008, 0.8085], ["O", 0.511, 0.4791, 0.8927], ["O", 0.889, 0.3343, 0.8304], ["O", 0.6189, 0.6518, 0.6636], ["O", 0.1396, 0.7622, 0.6431], ["Al", 0.8001, 0.1113, 0.5937], ["O", 0.0888, 0.7719, 0.5572], ["O", 0.529, 0.2233, 0.6406], ["O", 0.322, 0.1947, 0.5956], ["Al", 0.3683, 0.6032, 0.5431], ["O", 0.2429, 0.7069, 0.9488], ["O", 0.6085, 0.0218, 0.8307], ["Ti", 0.6042, 0.1066, 0.9255], ["O", 0.9707, 0.4529, 0.9091], ["Ti", 0.2556, 0.2365, 0.8658], ["Ti", 0.0429, 0.7818, 0.6895], ["Al", 0.3821, 0.2422, 0.6418], ["Ti", 0.0533, 0.0774, 0.6363], ["O", 0.7158, 0.9462, 0.7534], ["O", 0.508, 0.2928, 0.5608], ["O", 0.3802, 0.9969, 0.7319], ["Al", 0.4061, 0.2836, 0.8006], ["O", 0.6371, 0.6506, 0.5796], ["O", 0.623, 0.6529, 0.4899], ["O", 0.4284, 0.4976, 0.5075], ["O", 0.3822, 0.3703, 0.9678], ["O", 0.2815, 0.8923, 0.8863], ["Al", 0.6697, 0.8142, 0.7504], ["O", 0.9974, 0.1578, 0.83], ["Al", 0.7159, 0.9541, 0.8055], ["O", 0.6628, 0.8112, 0.8086], ["O", 0.5623, 0.8749, 0.5486], ["Ti", 0.8048, 0.4057, 0.6454], ["O", 0.8877, 0.6537, 0.8782], ["O", 0.4354, 0.5968, 0.6491], ["Al", 0.3839, 0.4329, 0.911], ["O", 0.8519, 0.3358, 0.7503], ["O", 0.2559, 0.6666, 0.5094], ["O", 0.5303, 0.0698, 0.507], ["O", 0.7404, 0.6991, 0.7345], ["O", 0.4808, 0.5842, 0.7315], ["Ti", 0.2153, 0.5994, 0.9131], ["O", 0.951, 0.9749, 0.5174], ["O", 0.6728, 0.3779, 0.8403], ["O", 0.0335, 0.2954, 0.7746], ["O", 0.104, 0.0968, 0.4925], ["Al", 0.0962, 0.129, 0.9333], ["O", 0.7251, 0.2715, 0.5189], ["O", 0.2307, 0.809, 0.803], ["Ti", 0.9731, 0.0099, 0.843], ["O", 0.2543, 0.5986, 0.5815], ["O", 0.9783, 0.6344, 0.6037], ["O", 0.8817, 0.4172, 0.5883], ["O", 0.5882, 0.6082, 0.9821], ["O", 0.4379, 0.7522, 0.8425], ["O", 0.6738, 0.1762, 0.8857], ["O", 0.642, 0.4313, 0.6164], ["O", 0.0505, 0.2592, 0.9502], ["O", 0.1251, 0.3924, 0.704], ["O", 0.2726, 0.3299, 0.8168], ["O", 0.3951, 0.793, 0.6769], ["O", 0.323, 0.3733, 0.6378], ["O", 0.0517, 0.5394, 0.5342], ["O", 0.8347, 0.0017, 0.8291], ["O", 0.4698, 0.4139, 0.8009], ["Al", 0.152, 0.6468, 0.5461], ["Al", 0.9896, 0.3788, 0.7304], ["Ti", 0.1652, 0.5405, 0.7254], ["O", 0.7515, 0.804, 0.5175], ["O", 0.0928, 0.0354, 0.5865], ["Ti", 0.2037, 0.2977, 0.5846], ["Ti", 0.105, 0.7989, 0.7777], ["O", 0.1986, 0.0589, 0.7546], ["O", 0.585, 0.5772, 0.8133], ["O", 0.9744, 0.8652, 0.8744], ["O", 0.1039, 0.4227, 0.6093], ["Al", 0.4595, 0.1265, 0.7169], ["O", 0.4444, 0.5131, 0.5825], ["Al", 0.4948, 0.6784, 0.6929], ["O", 0.937, 0.1006, 0.75], ["O", 0.8499, 0.536, 0.8018], ["O", 0.119, 0.0958, 0.9859], ["Ti", 0.0087, 0.7767, 0.6021]]}, "definitions": "The barrier for holes is the channel's valence edge less the insulator's, and that for electrons is the insulator's conduction edge less the channel's. By our own rule, the glass's valence edge passes over one filled level for every 20 anions, which in oxides usually puts it 0.2 to 0.7 eV under the highest, and with nitrogen can put it further. Its conduction edge passes over up to as many empty levels that are spread over fewer than ten atoms.", "run_times": ["r²SCAN and HSE06 on the channel's crystal in our DFT code (8 atoms): 64 s on 16 vCPUs (AMD EPYC).", "melt, quench and vibrations of the glass with PET-MAD, 6 runs (116 atoms): 2,642 to 3,675 s each on 4 vCPUs (AMD EPYC).", "r²SCAN relaxation of the glass in our DFT code, 6 runs (116 atoms): 158 to 396 s each on 16 vCPUs (AMD EPYC, Intel Xeon).", "levels of the glass in our DFT code, once with HSE06 and twice with dielectric-dependent PBE0, 6 runs (116 atoms): 231 to 496 s each on 16 vCPUs (AMD EPYC, Intel Xeon).", "melt and quench of the insulator on the channel with PET-MAD, 10 runs (270 atoms): 803 to 1,779 s each on 16 vCPUs (AMD EPYC, Intel Xeon).", "r²SCAN relaxation of the stack in our DFT code, 10 runs (270 atoms): 273 to 785 s each on 16 vCPUs (AMD EPYC, Intel Xeon)."]}